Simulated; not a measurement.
{"molecule": "NiCl2(AsH3)", "what": "The cross section and rate for the ionisation of (arsine)dichloronickel by electrons, with its polarisability, in the gas", "formula": "H3AsCl2Ni", "ligands": {"AsH3": "arsine"}, "about": "Each species is calculated as one molecule in vacuum, in its lowest form found. Molecules are chosen to fill series, and some have never been made.", "series": ["The ions of MCl2(AsH3), in the gas", "The ions of NiCl2L (L neutral), in the gas"], "method": {"structure": "The lowest form found of the neutral, a triplet, from starts that the learned potential OrbMol-v2 proposed. It was relaxed in ωB97X-D3(BJ), in PySCF.", "cross_section": "The binary-encounter-Bethe (BEB) model of Kim and Rudd (Phys. Rev. A 50, 3954), a formula with no fitted constant, on the binding and kinetic energies of Hartree–Fock orbitals from PySCF 2.15.1. Those are in def2-TZVP. The level with the largest share (86%) of the orbital that ωB97X-D3(BJ)'s ion lacks is moved to ωB97M-V's vertical ionisation energy, as is any that lies above that, and the others keep Hartree–Fock's energies, which are often too deep. The rates depend strongly on those levels, so they're rougher than the peak. It's the total over all the ions that a collision gives, but leaves out excitation followed by autoionisation. Orbitals of like energies are listed together. Atoms beyond Ne have that basis uncontracted, and SBKJC core potentials, after Huo and Kim (Chem. Phys. Lett. 319, 576). Ionisation from those cores is left out.", "on_G₀W₀'s_levels": "The same sum, on ωB97X-D3(BJ)'s orbitals in that basis, with their binding energies from PySCF's G₀W₀ (density-fitted, by analytic continuation), and with no level moved. Each estimates a band of the photoelectron spectrum, without spin–orbit coupling, though beyond about 20 eV a real band often breaks up into satellites. Levels that DFT puts deeper than 40 eV only keep DFT's energies, and are marked so. A level's make-up is Löwdin's, in the free atoms' orbitals. Each spin has levels of its own, which only roughly stand for the ion's multiplets.", "dipole_and_polarisability": "ωB97M-V without its VV10 term, in PySCF, with all electrons in x2c-TZVPPall and diffuse functions. The polarisability is the electronic part alone, from the dipole in small static fields."}, "checks_against_measurements": ["On 1 measured peak cross section of a transition metal's compound, BEB on Hartree–Fock's levels is off by 0.30 Å² (2.0%), but that is too few to judge. BEB on G₀W₀'s levels is off by 9.7%.", "The rates, and the cross sections away from the peak, aren't checked.", "On 23 measured first photoelectron bands of transition metals' compounds (mostly closed shells), G₀W₀ is off by a mean of 0.25 eV (2.6%) and at most 0.7 eV, which passes the limit of 5% that was set beforehand. Their deeper levels aren't checked.", "On 16 measured polarisabilities (of hydrides, halides, three metallocenes and OsO4), ωB97M-V is off by a mean of 0.31 Å³ (3.6%), which passes the limit of 6% that was set beforehand, as do its trends. It had no case like this one, so this counts as unchecked."], "doubts": ["Some of these results are doubtful; see the notes after them."], "vertical_ionisation_energy_eV": {"ωB97M-V": 9.82, "PBE0-D3(BJ)": 9.56, "r²SCAN-D4": 9.15, "B2GP-PLYP-D3(BJ)": 9.88, "CCSD(T)": 9.71}, "Hartree–Fock_orbitals_[binding_eV,kinetic_eV,electrons]": [[10.7, 34.9, 1, "moved to the ionisation energy"], [11.5, 35.3, 1], [11.6, 28.2, 2], [11.6, 31.4, 1], [12.0, 22.5, 3], [12.5, 23.6, 1], [12.7, 26.3, 3], [14.2, 31.8, 1], [14.4, 25.1, 1], [15.3, 16.2, 2], [15.3, 18.4, 2], [17.9, 233.3, 1], [18.3, 213.0, 1], [18.8, 224.9, 1], [20.2, 240.2, 2], [20.7, 238.1, 1], [22.0, 238.0, 2], [24.6, 10.2, 1], [24.8, 17.7, 1], [28.3, 15.9, 3], [28.7, 21.5, 1], [87.4, 125.7, 3], [94.5, 127.6, 3], [134.0, 66.2, 1], [140.0, 66.9, 1]], "BEB_cross_section_Å²": {"10 eV": 0.011, "12 eV": 0.234, "15 eV": 1.9, "20 eV": 5.2, "30 eV": 9.53, "50 eV": 13.0, "70 eV": 13.6, "100 eV": 13.1, "200 eV": 10.4, "500 eV": 6.21, "1000 eV": 3.82}, "its_peak": {"eV": 71, "Å²": 13.6}, "BEB_rate_coefficient_for_Maxwellian_electrons_m³_per_s": {"kT = 2 eV": {"value": 2.7e-16, "with_the_methods'_highest_and_lowest_ionisation_energies": [2.6e-16, 3e-16]}, "kT = 3 eV": {"value": 2.5e-15, "with_the_methods'_highest_and_lowest_ionisation_energies": [2.5e-15, 2.7e-15]}, "kT = 5 eV": {"value": 1.8e-14, "with_the_methods'_highest_and_lowest_ionisation_energies": [1.8e-14, 1.8e-14]}, "kT = 10 eV": {"value": 9.5e-14, "with_the_methods'_highest_and_lowest_ionisation_energies": [9.5e-14, 9.7e-14]}}, "on_G₀W₀'s_levels": {"G₀W₀_levels_[binding_eV,kinetic_eV,electrons,make-up]": [[9.9, 58.4, 1, "52% Cl 3p, 25% As 4p"], [10.3, 67.2, 1, "85% Cl 3p"], [10.7, 53.4, 1, "90% Cl 3p"], [10.9, 42.9, 1, "95% Cl 3p"], [11.1, 24.4, 1, "96% Cl 3p"], [11.1, 38.0, 1, "83% Cl 3p"], [11.3, 36.3, 1, "88% Cl 3p"], [11.4, 23.5, 1, "98% Cl 3p"], [11.4, 118.2, 1, "44% Ni 3d, 41% Cl 3p"], [11.7, 30.6, 2, "88% Cl 3p"], [12.0, 27.0, 1, "95% Cl 3p"], [12.0, 146.6, 2, "60% Ni 3d, 25% As 4p"], [12.8, 100.4, 1, "34% Ni 3d, 26% As 4p"], [13.0, 159.4, 1, "66% Ni 3d"], [13.2, 201.8, 1, "81% Ni 3d"], [13.8, 103.5, 1, "41% Ni 3d, 41% Cl 3p"], [14.1, 162.2, 1, "66% Ni 3d"], [14.2, 85.4, 1, "36% H 1s, 30% Ni 3d"], [14.5, 141.6, 1, "58% Ni 3d"], [14.6, 47.0, 1, "39% As 4p, 38% H 1s"], [14.7, 54.4, 1, "40% As 4p, 40% H 1s"], [14.7, 231.6, 1, "95% Ni 3d"], [14.8, 21.9, 1, "48% H 1s, 45% As 4p"], [14.9, 197.0, 1, "80% Ni 3d"], [22.4, 10.8, 2, "62% As 4s, 33% H 1s"], [24.0, 16.1, 4, "93% Cl 3s"], [75.4, 125.4, 3, "100% Ni 3p", "DFT's"], [78.2, 126.6, 3, "100% Ni 3p", "DFT's"], [116.4, 66.0, 1, "99% Ni 3s", "DFT's"], [119.1, 66.4, 1, "99% Ni 3s", "DFT's"]], "BEB_cross_section_Å²": {"10 eV": 0.00371, "12 eV": 0.46, "15 eV": 2.31, "20 eV": 5.48, "30 eV": 9.79, "50 eV": 13.4, "70 eV": 14.3, "100 eV": 14.1, "200 eV": 11.6, "500 eV": 7.18, "1000 eV": 4.46}, "its_peak": {"eV": 78, "Å²": 14.4}, "BEB_rate_coefficient_for_Maxwellian_electrons_m³_per_s": {"kT = 2 eV": 3.3e-16, "kT = 3 eV": 2.9e-15, "kT = 5 eV": 1.9e-14, "kT = 10 eV": 1e-13}, "agreement": "Its first level, at 9.91 eV, is 1% above ωB97M-V's vertical ionisation energy without its spin–orbit shift. Its peak is 6% above that on Hartree–Fock's levels, and its rate at kT = 3 eV is 16% above theirs."}, "in_ωB97M-V": {"dipole_moment_D": 4.6, "mean_polarisability_Å³": 13.3}, "atoms_in_ωB97X-D3(BJ)_Å": "Ni 0.000 0.000 0.000; Cl -0.564 -1.969 0.553; Cl -0.073 2.109 -0.286; As 2.221 -0.328 -0.887; H 3.333 0.392 -0.186; H 2.471 0.164 -2.281; H 2.834 -1.693 -0.989", "notes_on_the_results": {"doubts": ["In ωB97M-V, NiCl2(AsH3)⁺ at the neutral's structure is a mixture of spins (⟨S²⟩ is 1.07, against 0.75 for a pure doublet), and no energy is corrected for that."]}, "run_times": ["ωB97X-D3(BJ) relaxations of a neutral species, with its vibrations, and its single points in four functionals and with spin–orbit coupling, and its ions at that structure, its Hartree–Fock orbitals and its dipole in small fields, in PySCF (7 atoms): 2,279 s on 4 vCPUs (AMD EPYC).", "ωB97X-D3(BJ) single points of a neutral and its cation, with the neutral's Hartree–Fock orbitals and G0W0 levels, in PySCF (7 atoms): 172 s on 4 vCPUs (Intel Xeon)."]}